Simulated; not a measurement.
{"formula": "Sr4Te3Se", "space_group": "P2/c", "property": "effective masses", "method": {"name": "r²SCAN+rVV10 without spin–orbit coupling or phonons, as the bare bands' conductivity masses, averaged over each edge's carriers at 300 K", "program": "The DFT code and BoltzTraP2 26.3.1", "known_error": "In our tests against HSE06 with spin–orbit coupling, r²SCAN's mean masses were 8% off for the electrons of 12 semiconductors and 13% off for the holes of nine, which were mostly too light."}, "notes": ["A carrier's mass is the harmonic mean over directions.", "The distance to the next band is the least at one k-point, among the states within 0.1 eV of the edge.", "Spin–orbit coupling on its heavy atoms can change the masses markedly.", "The remaining notes are on the crystal's structure and ground state.", "The gap in r²SCAN+rVV10 is typically 20 to 30% too narrow, by our tests.", "With spin–orbit coupling a gap in r²SCAN+rVV10 is usually too narrow, so it needn't be nearer the real one than the gap without."], "values": {"electron_mass_mₑ": 0.37, "electron_masses_by_direction_mₑ": {"at 4° from [101]": 0.36, "across that direction": 0.37}, "electron_density_of_states_mass_mₑ": 0.89, "effective_density_of_conduction_states_at_300_K_per_cm3": 2.1e+19, "conduction_bottom_at": "Γ", "distance_to_the_next_conduction_band_eV": 0.0, "hole_mass_mₑ": 0.72, "hole_masses_by_direction_mₑ": {"at 9° from the normal to the ab plane": 0.63, "along b": 0.75, "at 9° from a": 0.79}, "hole_density_of_states_mass_mₑ": 0.86, "effective_density_of_valence_states_at_300_K_per_cm3": 2e+19, "valence_top_at": "Γ", "distance_to_the_next_valence_band_eV": 0.0}, "structure": {"cell": {"a": 8.043, "b": 9.288, "c": 8.033, "beta": 109.49}, "sites": [["Sr", "4g", 0.2538, 0.132, 0.0073], ["Sr", "4g", 0.2621, 0.3814, 0.4977], ["Te", "2e", 0, 0.1258, 0.25], ["Te", "2e", 0, 0.624, 0.25], ["Te", "2f", 0.5, 0.8739, 0.25], ["Se", "2f", 0.5, 0.3772, 0.25]], "relaxed_in": "r²SCAN+rVV10", "starting_structure": "a calculated one from the Alexandria database"}, "ground_state": {"method": "r²SCAN+rVV10", "program": "dft", "energy_above_hull_meV_per_atom": 16, "magnetic_order": "none"}, "run_times": {"this_property": ["r²SCAN+rVV10 single point with band energies, 6 runs (16 atoms, 16 k-points): from 15 s (bands at 39 k-points) to 49 s (bands at 320 k-points) on 16 vCPUs (AMD EPYC), summing to 3.1 min.", "BoltzTraP2, band interpolation and Boltzmann transport (16 atoms, 6 bands, 639 irreducible k-points): 32 s on 4 vCPUs (AMD EPYC).", "Together these used 53 vCPU-minutes."]}}